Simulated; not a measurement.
{"material": "TaPt₃ on InGaAs₂(001)", "family": "metallic compounds on III–V and II–VI semiconductors", "design": {"semiconductor": "InGaAs2", "face": "(001)", "contact": "TaPt3"}, "name": "TaPt₃ on InGaAs₂(001)", "semiconductor": "InGaAs2", "semiconductor_face": "(001)", "contact": "TaPt3", "contact_structure": "relaxed from COD 1523695", "contact_space_group": "P2_1/m", "spin": "none, so any magnetic order is left out", "terminating_element": null, "segregated_element": null, "method": "Periodic cells of alternating semiconductor and contact, each with two interfaces and its own orientation of the contact, which takes the strain. The learned potential PET-MAD chose each cell's endings and arrangement. Our DFT code then relaxed all but the semiconductor's middle in r²SCAN (PAW, 480 eV). A barrier joins r²SCAN's Fermi level to the bulk's HSE06 band edges through the electrostatic potential in that middle, with spin–orbit coupling in the valence edge. It and the interface energy are means of the cell's two interfaces. The interface energy is against the bulk semiconductor and the strained contact, whose strain energy is the learned potential's, at the chemical potentials given, which are in the middle of any range that is left free, and against the pure element for any added atoms. That with no reservoir has each cell at the potentials that favour it least, of those that the two crystals allow with the difference between the two mixed elements held as given. A relaxation has settled once its forces are under 0.12 eV/Å and the next step promises under 0.03 eV, or once they are under 0.35 eV/Å and two steps have gained under 0.03 eV.", "check_against_measurements": {"summary": "This method failed its comparison with measurements on such contacts. Against 47 published barriers of cleanly laid contacts on III–V crystals, nearly all pure metals and two on an antimony-covered face, it was 0.30 eV off (root mean square), and 0.19 eV too low on average. The difference between two contacts on one crystal was 0.22 eV off, which is worse than the 0.17 eV of predicting none, though the difference between two semiconductors under one metal did beat that. These compounds, the ordered alloys and interface energies are unchecked. So these values are this method's, and aren't known to be a real contact's.", "properties": {}}, "notes": ["arsenic's chemical potential is against its layers as r²SCAN relaxed them, which lie much further apart than in grey arsenic", "every interface is clean and at 0 K; the search lets the outer 3 to 4 Å of each crystal mix, which for a reactive metal can take up most or all of the contact, as that may be only 11 Å thick", "the search is short and can miss the lowest arrangement, and the barriers have no image lowering or band bending", "the k-mesh is shifted to leave out the zone's centre, so states at a band's very edge aren't sampled; a negative barrier means that the Fermi level lies in the band, and its size is rough", "VASP supplied the band edges' small steps from the k-mesh to the true extrema, and the spin–orbit shift", "the two mixed elements' chemical potentials differ as the energies of formation of InAs and GaAs do, or as nearly as the contact allows", "InGaAs₂ is an ordered crystal, which stands for the alloy with equal parts"], "caution": "Some of these results are doubtful; see the notes after them.", "electron_barrier_eV": -0.02, "hole_barrier_eV": 0.54, "hse06_band_gap_eV": 0.52, "interface_energy_J_per_m2": 1.07, "interface_energy_with_no_reservoir_J_per_m2": 1.57, "values_are": "means over the cells", "cells_without_a_result": 0, "barrier_standard_error_eV": 0.1, "barrier_standard_error_is": "from the 0.14 eV by which such a contact's cells usually scatter", "chemical_potentials_against_the_elements_eV": {"In": -0.36, "Ga": -0.49, "As": -0.36, "Ta": -1.54, "Pt": -0.51}, "cells": [{"contact_face": "(100)", "contact_strains_percent": [5.6, -5.5], "area_angstrom2": 103.5, "formula": "As42Ga25In23Pt70Ta20", "electron_barrier_eV": 0.02, "hole_barrier_eV": 0.5, "interface_energy_J_per_m2": 1.08, "k_mesh": [4, 2, 1], "largest_force_eV_per_angstrom": 0.042, "relaxation_settled": true, "thickest_mixed_layer_angstrom": 1.9, "contact_atoms": 90, "contact_atoms_over_3.6_angstrom_from_the_semiconductors": 52, "structure_from_the_learned_potential": {"lattice_angstrom": [[4.154, 4.154, 0.0], [-12.462, 12.462, 0.0], [-4.953, 0.686, 35.603]], "species": ["Pt", "Ta", "Pt", "Ta", "Pt", "Pt", "Pt", "Pt", "Pt", "Ta", "Pt", "Ta", "Pt", "Pt", "Pt", "Pt", "Pt", "Pt", "Pt", "Pt", "Ta", "Ta", "Pt", "Pt", "Pt", "Pt", "Pt", "Pt", "In", "In", "Pt", "As", "In", "As", "As", "In", "As", "As", "In", "Pt", "Ga", "Ga", "Ga", "Ga", "Ga", "Ga", "As", "As", "As", "As", "As", "As", "As", "In", "In", "In", "In", "In", "In", "As", "As", "As", "As", "As", "As", "Ga", "Ga", "Ga", "Ga", "Ga", "Ga", "As", "As", "As", "As", "As", "As", "In", "In", "In", "In", "In", "In", "As", "As", "As", "As", "As", "As", "Ga", "Ga", "Ga", "Ga", "Ga", "Ga", "As", "As", "As", "As", "As", "As", "In", "In", "In", "In", "In", "In", "As", "As", "As", "As", "As", "As", "Ga", "Ga", "Pt", "Pt", "Pt", "Pt", "Ga", "Ga", "Ga", "Ga", "Pt", "Pt", "Pt", "Ta", "Ta", "Pt", "Pt", "Ga", "Pt", "Pt", "Pt", "Pt", "Pt", "Pt", "Pt", "Ta", "Ta", "Pt", "Pt", "Pt", "Pt", "Ta", "Pt", "Pt", "Ta", "Pt", "Pt", "Ta", "Ta", "Pt", "Pt", "Pt", "Pt", "Pt", "Pt", "Ta", "Ta", "Pt", "Pt", "Pt", "Pt", "Pt", "Pt", "Pt", "Pt", "Pt", "Pt", "Ta", "Ta", "Pt", "Pt", "Pt", "Pt", "Ta", "Ta", "Pt", "Pt"], "cartesian_positions_angstrom": [[-2.702, 10.908, -14.663], [-4.793, 8.796, -14.648], [3.498, 4.677, -14.646], [1.387, 2.567, -14.604], [-2.16, 8.228, -14.262], [-4.213, 6.154, -14.193], [-10.452, 12.383, -14.316], [-8.438, 14.455, -14.344], [0.496, 7.602, -13.81], [-7.794, 11.85, -13.924], [-5.702, 13.896, -13.867], [-1.577, 5.591, -13.723], [-5.196, 11.252, -13.552], [-7.182, 9.236, -13.519], [-1.014, 2.97, -13.388], [1.021, 4.998, -13.434], [-3.559, 9.5, -12.276], [-5.467, 7.492, -12.128], [0.734, 1.235, -12.188], [2.752, 3.373, -12.195], [-0.908, 8.926, -11.902], [-7.16, 15.184, -12.058], [-2.808, 7.016, -11.71], [-9.066, 13.206, -11.88], [-2.464, 4.375, -11.413], [-6.452, 12.689, -11.445], [-8.536, 10.584, -11.488], [-0.171, 6.415, -11.28], [-3.795, 12.047, -11.214], [2.463, 5.839, -10.928], [-5.676, 9.851, -10.547], [-5.987, 6.144, -9.87], [1.967, 2.267, -9.907], [-8.217, 14.98, -8.566], [-7.244, 11.396, -9.534], [-3.033, 5.93, -9.154], [-0.354, 6.287, -8.806], [-4.094, 9.969, -8.763], [-5.35, 13.764, -9.002], [-10.528, 11.892, -9.834], [-8.294, 7.951, -7.341], [-8.19, 12.763, -7.364], [-4.124, 4.086, -7.324], [-4.037, 7.89, -7.38], [-0.043, 0.278, -7.109], [-0.087, 4.283, -7.331], [-0.276, 2.214, -8.606], [-6.193, 12.416, -5.914], [-10.304, 12.499, -5.969], [-2.033, 8.313, -5.943], [-6.192, 8.259, -6.048], [1.983, 4.182, -5.904], [-2.102, 4.165, -5.902], [-6.231, 10.385, -4.323], [-10.385, 10.385, -4.323], [-2.077, 6.231, -4.323], [-6.231, 6.231, -4.323], [2.077, 2.077, -4.323], [-2.077, 2.077, -4.323], [-4.154, 10.385, -2.726], [-8.308, 10.385, -2.726], [0.0, 6.231, -2.726], [-4.154, 6.231, -2.726], [-8.308, 14.54, -2.726], [0.0, 2.077, -2.726], [-8.308, 8.308, -1.363], [-8.308, 12.462, -1.363], [-4.154, 4.154, -1.363], [-4.154, 8.308, -1.363], [0.0, 0.0, -1.363], [0.0, 4.154, -1.363], [-6.231, 12.462, 0.0], [-10.385, 12.462, 0.0], [-2.077, 8.308, 0.0], [-6.231, 8.308, 0.0], [2.077, 4.154, 0.0], [-2.077, 4.154, 0.0], [-6.231, 10.385, 1.597], [-10.385, 10.385, 1.597], [-2.077, 6.231, 1.597], [-6.231, 6.231, 1.597], [2.077, 2.077, 1.597], [-2.077, 2.077, 1.597], [-4.154, 10.385, 3.195], [-8.308, 10.385, 3.195], [0.0, 6.231, 3.195], [-4.154, 6.231, 3.195], [-8.308, 14.54, 3.195], [0.0, 2.077, 3.195], [-8.308, 8.308, 4.557], [-8.308, 12.462, 4.557], [-4.154, 4.154, 4.557], [-4.154, 8.308, 4.557], [0.0, 0.0, 4.557], [0.0, 4.154, 4.557], [-6.214, 12.468, 5.97], [-10.378, 12.369, 5.883], [-2.091, 8.344, 5.95], [-6.233, 8.391, 6.042], [2.07, 4.109, 5.847], [-2.081, 4.162, 5.902], [-10.345, 14.476, 7.37], [2.038, 6.178, 7.39], [-2.177, 6.238, 7.503], [-10.376, 10.382, 7.609], [-2.135, 10.415, 7.602], [-6.201, 10.506, 7.734], [0.005, 1.76, 8.86], [-0.008, 6.123, 9.002], [-8.401, 14.549, 9.119], [-4.155, 6.022, 9.233], [-8.365, 10.794, 9.325], [-4.1, 10.481, 9.452], [-0.313, 3.899, 9.858], [-4.352, 8.208, 10.315], [-12.304, 12.452, 10.499], [-8.613, 12.79, 10.825], [-8.545, 9.746, 11.502], [0.1, 6.234, 11.511], [-0.488, 8.681, 11.513], [-2.488, 6.418, 11.552], [-6.33, 12.115, 11.604], [-6.777, 14.811, 11.633], [-1.94, 3.847, 11.745], [-5.744, 9.708, 12.055], [0.716, 3.487, 12.09], [-3.58, 11.494, 12.077], [2.674, 5.291, 12.187], [-2.967, 8.847, 12.381], [-5.159, 6.897, 12.392], [-11.046, 13.387, 12.391], [-9.225, 15.04, 12.541], [-9.553, 11.544, 13.627], [-7.429, 13.357, 13.706], [-3.352, 5.229, 13.766], [-1.261, 7.2, 13.816], [-4.789, 12.974, 14.054], [1.369, 6.719, 14.09], [-0.685, 4.591, 14.125], [-6.998, 10.731, 14.191], [-0.066, 1.916, 14.398], [-4.303, 10.25, 14.423], [-6.344, 8.144, 14.534], [1.994, 4.05, 14.529], [-3.713, 7.638, 14.957], [-1.651, 9.654, 14.952], [-7.815, 15.878, 14.908], [-9.874, 13.881, 14.962], [-8.251, 12.13, 16.098], [-2.04, 5.91, 16.125], [-6.15, 14.231, 16.119], [0.053, 7.999, 16.185], [-7.667, 9.463, 16.538], [-1.438, 3.248, 16.466], [-5.573, 11.583, 16.458], [0.644, 5.344, 16.512], [1.194, 2.677, 16.895], [-5.016, 8.942, 16.938], [3.311, 4.781, 16.892], [-2.956, 10.976, 16.93], [-8.629, 14.59, 17.301], [-2.42, 8.345, 17.359], [-10.667, 12.53, 17.313], [-4.46, 6.316, 17.352], [-6.888, 12.894, 18.504], [-0.668, 6.679, 18.558], [-8.986, 10.778, 18.543], [-2.78, 4.562, 18.555], [-4.298, 12.298, 18.942], [1.949, 6.098, 18.888], [-6.334, 10.272, 18.977], [-0.129, 4.04, 18.923], [0.463, 1.388, 19.309], [-5.798, 7.61, 19.355], [2.522, 3.444, 19.308], [-3.723, 9.663, 19.401], [-9.333, 13.259, 19.707], [-3.14, 7.022, 19.767], [-7.274, 15.33, 19.723], [-1.067, 9.102, 19.824]]}, "structure_relaxed_in_r2scan": {"lattice_angstrom": [[4.154, 4.154, 0.0], [-12.462, 12.462, 0.0], [-4.986, 0.723, 35.551]], "species": ["Pt", "Ta", "Pt", "Ta", "Pt", "Pt", "Pt", "Pt", "Pt", "Ta", "Pt", "Ta", "Pt", "Pt", "Pt", "Pt", "Pt", "Pt", "Pt", "Pt", "Ta", "Ta", "Pt", "Pt", "Pt", "Pt", "Pt", "Pt", "In", "In", "Pt", "As", "In", "As", "As", "In", "As", "As", "In", "Pt", "Ga", "Ga", "Ga", "Ga", "Ga", "Ga", "As", "As", "As", "As", "As", "As", "As", "In", "In", "In", "In", "In", "In", "As", "As", "As", "As", "As", "As", "Ga", "Ga", "Ga", "Ga", "Ga", "Ga", "As", "As", "As", "As", "As", "As", "In", "In", "In", "In", "In", "In", "As", "As", "As", "As", "As", "As", "Ga", "Ga", "Ga", "Ga", "Ga", "Ga", "As", "As", "As", "As", "As", "As", "In", "In", "In", "In", "In", "In", "As", "As", "As", "As", "As", "As", "Ga", "Ga", "Pt", "Pt", "Pt", "Pt", "Ga", "Ga", "Ga", "Ga", "Pt", "Pt", "Pt", "Ta", "Ta", "Pt", "Pt", "Ga", "Pt", "Pt", "Pt", "Pt", "Pt", "Pt", "Pt", "Ta", "Ta", "Pt", "Pt", "Pt", "Pt", "Ta", "Pt", "Pt", "Ta", "Pt", "Pt", "Ta", "Ta", "Pt", "Pt", "Pt", "Pt", "Pt", "Pt", "Ta", "Ta", "Pt", "Pt", "Pt", "Pt", "Pt", "Pt", "Pt", "Pt", "Pt", "Pt", "Ta", "Ta", "Pt", "Pt", "Pt", "Pt", "Ta", "Ta", "Pt", "Pt"], "cartesian_positions_angstrom": [[-2.688, 10.883, -14.674], [-4.784, 8.81, -14.601], [3.514, 4.664, -14.647], [1.395, 2.585, -14.57], [-2.151, 8.2, -14.222], [-4.201, 6.163, -14.184], [-10.44, 12.402, -14.357], [-8.427, 14.444, -14.369], [0.502, 7.633, -13.789], [-7.805, 11.837, -13.899], [-5.699, 13.922, -13.853], [-1.567, 5.581, -13.671], [-5.162, 11.27, -13.565], [-7.192, 9.189, -13.535], [-1.021, 2.942, -13.398], [1.056, 5.024, -13.452], [-3.55, 9.492, -12.271], [-5.486, 7.461, -12.124], [0.722, 1.208, -12.218], [2.762, 3.37, -12.219], [-0.885, 8.926, -11.865], [-7.16, 15.197, -12.073], [-2.827, 7.019, -11.696], [-9.085, 13.206, -11.896], [-2.441, 4.373, -11.415], [-6.474, 12.673, -11.494], [-8.545, 10.582, -11.52], [-0.183, 6.415, -11.315], [-3.819, 12.048, -11.214], [2.469, 5.833, -10.929], [-5.644, 9.872, -10.51], [-5.89, 6.258, -9.793], [1.938, 2.278, -9.951], [-8.26, 14.942, -8.536], [-7.25, 11.399, -9.516], [-3.018, 5.911, -9.168], [-0.376, 6.268, -8.812], [-4.028, 10.05, -8.762], [-5.373, 13.793, -9.035], [-10.641, 11.898, -9.838], [-8.293, 8.031, -7.341], [-8.164, 12.739, -7.374], [-4.142, 4.044, -7.332], [-4.073, 7.935, -7.42], [-0.039, 0.266, -7.102], [-0.094, 4.281, -7.328], [-0.273, 2.21, -8.582], [-6.186, 12.409, -5.901], [-10.293, 12.493, -5.967], [-2.051, 8.313, -5.954], [-6.184, 8.267, -6.035], [1.976, 4.184, -5.897], [-2.109, 4.171, -5.894], [-6.231, 10.385, -4.323], [-10.385, 10.385, -4.323], [-2.077, 6.231, -4.323], [-6.231, 6.231, -4.323], [2.077, 2.077, -4.323], [-2.077, 2.077, -4.323], [-4.154, 10.385, -2.726], [-8.308, 10.385, -2.726], [0.0, 6.231, -2.726], [-4.154, 6.231, -2.726], [-8.308, 14.54, -2.726], [0.0, 2.077, -2.726], [-8.308, 8.308, -1.363], [-8.308, 12.462, -1.363], [-4.154, 4.154, -1.363], [-4.154, 8.308, -1.363], [0.0, 0.0, -1.363], [0.0, 4.154, -1.363], [-6.231, 12.462, 0.0], [-10.385, 12.462, 0.0], [-2.077, 8.308, 0.0], [-6.231, 8.308, 0.0], [2.077, 4.154, 0.0], [-2.077, 4.154, 0.0], [-6.231, 10.385, 1.597], [-10.385, 10.385, 1.597], [-2.077, 6.231, 1.597], [-6.231, 6.231, 1.597], [2.077, 2.077, 1.597], [-2.077, 2.077, 1.597], [-4.154, 10.385, 3.195], [-8.308, 10.385, 3.195], [0.0, 6.231, 3.195], [-4.154, 6.231, 3.195], [-8.308, 14.54, 3.195], [0.0, 2.077, 3.195], [-8.308, 8.308, 4.557], [-8.308, 12.462, 4.557], [-4.154, 4.154, 4.557], [-4.154, 8.308, 4.557], [0.0, 0.0, 4.557], [0.0, 4.154, 4.557], [-6.213, 12.443, 5.963], [-10.38, 12.367, 5.883], [-2.081, 8.344, 5.936], [-6.223, 8.381, 6.035], [2.067, 4.102, 5.846], [-2.071, 4.167, 5.881], [-10.31, 14.472, 7.394], [2.06, 6.186, 7.372], [-2.133, 6.235, 7.488], [-10.39, 10.361, 7.598], [-2.112, 10.397, 7.609], [-6.186, 10.482, 7.753], [0.008, 1.796, 8.831], [0.027, 6.15, 9.001], [-8.376, 14.52, 9.148], [-4.095, 6.028, 9.221], [-8.371, 10.737, 9.303], [-4.073, 10.456, 9.448], [-0.27, 3.923, 9.838], [-4.387, 8.187, 10.363], [-12.32, 12.471, 10.495], [-8.611, 12.703, 10.814], [-8.575, 9.714, 11.479], [0.094, 6.316, 11.506], [-0.555, 8.753, 11.454], [-2.478, 6.432, 11.52], [-6.343, 12.111, 11.662], [-6.798, 14.827, 11.645], [-1.895, 3.859, 11.734], [-5.789, 9.702, 12.114], [0.76, 3.539, 12.055], [-3.606, 11.452, 12.049], [2.689, 5.316, 12.145], [-3.02, 8.83, 12.433], [-5.216, 6.915, 12.443], [-11.077, 13.389, 12.427], [-9.239, 15.036, 12.543], [-9.528, 11.496, 13.635], [-7.425, 13.399, 13.73], [-3.376, 5.217, 13.713], [-1.244, 7.232, 13.802], [-4.788, 12.949, 14.017], [1.381, 6.727, 14.038], [-0.689, 4.595, 14.111], [-6.97, 10.742, 14.23], [-0.068, 1.948, 14.374], [-4.299, 10.25, 14.492], [-6.371, 8.16, 14.592], [1.971, 4.051, 14.501], [-3.744, 7.623, 14.933], [-1.642, 9.669, 14.948], [-7.814, 15.915, 14.891], [-9.868, 13.882, 14.931], [-8.264, 12.134, 16.078], [-2.066, 5.918, 16.079], [-6.177, 14.255, 16.092], [0.034, 8.021, 16.171], [-7.703, 9.468, 16.547], [-1.471, 3.256, 16.424], [-5.577, 11.619, 16.484], [0.629, 5.381, 16.456], [1.174, 2.701, 16.859], [-5.033, 8.968, 16.923], [3.295, 4.793, 16.862], [-2.964, 10.981, 16.929], [-8.638, 14.604, 17.253], [-2.431, 8.352, 17.312], [-10.678, 12.555, 17.277], [-4.47, 6.338, 17.321], [-6.903, 12.929, 18.498], [-0.691, 6.695, 18.536], [-9.017, 10.804, 18.536], [-2.804, 4.589, 18.537], [-4.309, 12.329, 18.953], [1.939, 6.119, 18.822], [-6.363, 10.28, 18.961], [-0.152, 4.067, 18.89], [0.463, 1.417, 19.265], [-5.804, 7.642, 19.327], [2.501, 3.458, 19.252], [-3.752, 9.679, 19.355], [-9.352, 13.277, 19.665], [-3.157, 7.042, 19.745], [-7.3, 15.358, 19.695], [-1.093, 9.119, 19.801]]}}, {"contact_face": "(011)", "contact_strains_percent": [5.1, -6.1], "area_angstrom2": 103.5, "formula": "As43Ga24In24Pt76Ta23", "electron_barrier_eV": -0.07, "hole_barrier_eV": 0.58, "interface_energy_J_per_m2": 1.07, "depth_of_the_deepest_atom_whose_bonding_differs_from_the_bulks_angstrom": 4.5, "k_mesh": [4, 2, 1], "largest_force_eV_per_angstrom": 0.073, "relaxation_settled": true, "thickest_mixed_layer_angstrom": 0.4, "contact_atoms": 99, "contact_atoms_over_3.6_angstrom_from_the_semiconductors": 61, "structure_from_the_learned_potential": {"lattice_angstrom": [[-4.154, 8.308, 0.0], [-8.308, -8.308, 0.0], [4.589, 0.29, 37.117]], "species": ["Ta", "Ta", "Pt", "Pt", "Pt", "Pt", "Pt", "Pt", "Ta", "Ta", "Pt", "Pt", "Pt", "Pt", "Pt", "Pt", "Pt", "Pt", "Pt", "In", "In", "Pt", "In", "In", "As", "In", "In", "As", "As", "As", "As", "As", "Ga", "Ga", "Ga", "Ga", "Ga", "Ga", "As", "As", "As", "As", "As", "As", "In", "In", "In", "In", "In", "In", "As", "As", "As", "As", "As", "As", "Ga", "Ga", "Ga", "Ga", "Ga", "Ga", "As", "As", "As", "As", "As", "As", "In", "In", "In", "In", "In", "In", "As", "As", "As", "As", "As", "As", "Ga", "Ga", "Ga", "Ga", "Ga", "Ga", "As", "As", "As", "As", "As", "As", "In", "In", "In", "In", "In", "In", "As", "As", "As", "As", "As", "As", "Ga", "Ga", "As", "Ga", "Ga", "Ga", "Pt", "Pt", "Pt", "Pt", "Pt", "Pt", "Ta", "Ga", "Pt", "Pt", "Pt", "Pt", "Pt", "Ta", "Pt", "Ta", "Ta", "Pt", "Ta", "Pt", "Pt", "Pt", "Pt", "Pt", "Pt", "Pt", "Pt", "Pt", "Pt", "Pt", "Ta", "Ta", "Pt", "Pt", "Pt", "Pt", "Ta", "Ta", "Pt", "Pt", "Pt", "Pt", "Ta", "Ta", "Pt", "Pt", "Pt", "Pt", "Ta", "Ta", "Pt", "Pt", "Pt", "Pt", "Pt", "Pt", "Pt", "Pt", "Pt", "Pt", "Pt", "Pt", "Ta", "Ta", "Pt", "Pt", "Pt", "Pt", "Ta", "Ta", "Pt", "Pt", "Pt", "Pt", "Ta", "Ta", "Pt", "Pt", "Pt", "Pt"], "cartesian_positions_angstrom": [[-3.437, -1.562, -13.468], [-5.458, 2.673, -13.339], [-11.05, 1.214, -13.348], [-6.211, -2.178, -13.405], [-1.265, 0.552, -13.315], [-3.412, 4.724, -13.286], [-8.265, 1.986, -13.364], [-9.031, -2.971, -13.172], [-3.657, 7.22, -12.287], [-1.603, 2.974, -12.297], [-3.765, 0.889, -12.287], [-9.253, -0.461, -12.161], [-6.508, 0.325, -12.194], [-7.176, -4.603, -12.127], [-5.831, 5.208, -12.16], [-4.407, -3.807, -12.173], [-8.206, -6.879, -10.898], [-4.714, -1.407, -10.91], [-6.705, 2.879, -10.918], [-7.246, -2.162, -10.874], [-9.595, 2.015, -10.887], [-3.698, 3.331, -10.834], [-2.124, -0.612, -10.768], [-10.339, -2.822, -10.476], [-3.862, 7.51, -9.616], [-5.296, 0.958, -9.768], [-5.586, 4.926, -9.41], [-8.079, 2.094, -8.762], [-3.842, -2.219, -8.745], [-3.087, 2.265, -8.673], [-8.839, -6.042, -8.696], [-8.528, -2.077, -8.614], [-8.331, -4.058, -7.263], [-8.267, 0.052, -7.356], [-4.212, -4.241, -7.326], [-4.029, -0.149, -7.372], [-4.14, 4.084, -7.272], [0.042, 0.309, -7.299], [-2.098, 4.204, -5.897], [-10.354, 0.031, -5.971], [-6.257, -4.169, -5.936], [-6.162, -0.014, -5.988], [-6.26, 4.116, -5.915], [-2.011, -0.017, -5.946], [-2.077, 2.077, -4.323], [-10.385, -2.077, -4.323], [-6.231, -6.231, -4.323], [-6.231, -2.077, -4.323], [-6.231, 2.077, -4.323], [-2.077, -2.077, -4.323], [-8.308, -6.231, -2.726], [-8.308, -2.077, -2.726], [-8.308, 2.077, -2.726], [-4.154, -2.077, -2.726], [-4.154, 2.077, -2.726], [-4.154, 6.231, -2.726], [-8.308, -4.154, -1.363], [-8.308, 0.0, -1.363], [-4.154, -4.154, -1.363], [-4.154, 0.0, -1.363], [-4.154, 4.154, -1.363], [0.0, 0.0, -1.363], [-2.077, 4.154, 0.0], [-10.385, 0.0, 0.0], [-6.231, -4.154, 0.0], [-6.231, 0.0, 0.0], [-6.231, 4.154, 0.0], [-2.077, 0.0, 0.0], [-2.077, 2.077, 1.597], [-10.385, -2.077, 1.597], [-6.231, -6.231, 1.597], [-6.231, -2.077, 1.597], [-6.231, 2.077, 1.597], [-2.077, -2.077, 1.597], [-8.308, -6.231, 3.195], [-8.308, -2.077, 3.195], [-8.308, 2.077, 3.195], [-4.154, -2.077, 3.195], [-4.154, 2.077, 3.195], [-4.154, 6.231, 3.195], [-8.308, -4.154, 4.557], [-8.308, 0.0, 4.557], [-4.154, -4.154, 4.557], [-4.154, 0.0, 4.557], [-4.154, 4.154, 4.557], [0.0, 0.0, 4.557], [-2.099, 4.14, 6.043], [-10.393, -0.072, 5.992], [-6.227, -4.083, 5.888], [-6.216, -0.061, 5.814], [-6.23, 4.083, 5.968], [-2.079, 0.08, 5.918], [-5.997, -2.027, 7.505], [-10.472, 2.14, 7.388], [-6.168, 1.888, 7.488], [-2.004, -2.042, 7.397], [-10.377, -2.126, 7.756], [-2.175, 2.057, 7.71], [-8.359, 2.234, 8.898], [-8.274, -6.214, 9.176], [-4.33, 6.126, 9.254], [-8.05, -1.892, 9.105], [-3.952, -1.466, 9.191], [-4.272, 1.185, 9.264], [-12.277, 0.072, 10.437], [-7.141, -3.555, 10.606], [-10.278, -3.966, 10.752], [-9.155, 0.785, 10.682], [-5.37, -0.857, 11.163], [-7.208, 3.23, 10.85], [-7.77, -1.072, 11.49], [-3.409, -2.668, 11.495], [-5.293, 1.605, 11.509], [-8.375, -5.5, 11.632], [-10.528, -1.238, 11.718], [-5.539, -5.082, 11.672], [-4.964, 6.136, 11.782], [-2.827, 1.997, 11.993], [-0.999, 0.339, 12.72], [-3.17, 4.58, 12.921], [-5.906, 3.909, 12.929], [-3.81, -0.302, 13.027], [-5.973, -2.556, 12.958], [-8.796, -3.121, 12.987], [-7.879, 1.577, 12.877], [-10.764, 1.068, 13.018], [-8.349, 4.094, 14.029], [-6.246, 6.326, 14.197], [-6.234, -0.03, 14.128], [-3.55, 6.966, 14.139], [-1.424, 2.784, 14.134], [-4.191, 2.173, 14.208], [-9.038, -0.683, 14.102], [-7.05, -4.835, 14.133], [-9.37, 1.794, 15.252], [-7.313, -2.365, 15.327], [-10.083, -3.043, 15.345], [-7.984, -7.218, 15.336], [-6.68, 2.407, 15.318], [-4.605, -1.806, 15.308], [-4.614, 4.548, 15.4], [-2.495, 0.421, 15.383], [-2.827, 2.86, 16.53], [-4.904, 7.016, 16.54], [-4.923, 0.683, 16.501], [-7.003, 4.847, 16.539], [-8.416, -4.819, 16.56], [-10.485, -0.666, 16.569], [-7.728, 0.052, 16.547], [-5.645, -4.132, 16.54], [-8.72, -2.34, 17.73], [-10.786, 1.818, 17.713], [-8.026, 2.529, 17.73], [-5.96, -1.639, 17.706], [-3.234, 5.308, 17.774], [-1.146, 1.159, 17.768], [-5.288, 3.152, 17.745], [-3.214, -0.982, 17.733], [-3.562, 1.459, 18.934], [-5.667, 5.6, 18.91], [-9.781, -4.708, 18.954], [-11.847, -0.553, 18.955], [-6.386, 0.769, 18.947], [-4.329, -3.374, 18.963], [-7.057, -4.083, 18.964], [-9.135, 0.074, 18.955], [-6.692, 3.254, 20.096], [-4.605, -0.895, 20.103], [-7.359, -1.614, 20.132], [-9.433, 2.536, 20.131], [-3.992, 3.883, 20.129], [-1.9, -0.282, 20.121], [-10.18, -2.294, 20.164], [-8.106, -6.446, 20.152], [-8.446, -4.021, 21.321], [-10.513, 0.153, 21.324], [-2.237, 2.175, 21.315], [-4.301, 6.328, 21.328], [-5.716, -3.371, 21.403], [-7.771, 0.789, 21.375], [-5.042, 1.515, 21.365], [-2.968, -2.637, 21.371], [-5.982, -0.927, 22.508], [-8.06, 3.295, 22.493], [-5.317, 4.035, 22.594], [-3.253, -0.114, 22.556], [-8.84, -1.568, 22.558], [-6.738, -5.71, 22.57], [-2.576, 4.628, 22.528], [-0.522, 0.512, 22.504]]}, "structure_relaxed_in_r2scan": {"lattice_angstrom": [[-4.154, 8.308, 0.0], [-8.308, -8.308, 0.0], [4.635, 0.291, 37.075]], "species": ["Ta", "Ta", "Pt", "Pt", "Pt", "Pt", "Pt", "Pt", "Ta", "Ta", "Pt", "Pt", "Pt", "Pt", "Pt", "Pt", "Pt", "Pt", "Pt", "In", "In", "Pt", "In", "In", "As", "In", "In", "As", "As", "As", "As", "As", "Ga", "Ga", "Ga", "Ga", "Ga", "Ga", "As", "As", "As", "As", "As", "As", "In", "In", "In", "In", "In", "In", "As", "As", "As", "As", "As", "As", "Ga", "Ga", "Ga", "Ga", "Ga", "Ga", "As", "As", "As", "As", "As", "As", "In", "In", "In", "In", "In", "In", "As", "As", "As", "As", "As", "As", "Ga", "Ga", "Ga", "Ga", "Ga", "Ga", "As", "As", "As", "As", "As", "As", "In", "In", "In", "In", "In", "In", "As", "As", "As", "As", "As", "As", "Ga", "Ga", "As", "Ga", "Ga", "Ga", "Pt", "Pt", "Pt", "Pt", "Pt", "Pt", "Ta", "Ga", "Pt", "Pt", "Pt", "Pt", "Pt", "Ta", "Pt", "Ta", "Ta", "Pt", "Ta", "Pt", "Pt", "Pt", "Pt", "Pt", "Pt", "Pt", "Pt", "Pt", "Pt", "Pt", "Ta", "Ta", "Pt", "Pt", "Pt", "Pt", "Ta", "Ta", "Pt", "Pt", "Pt", "Pt", "Ta", "Ta", "Pt", "Pt", "Pt", "Pt", "Ta", "Ta", "Pt", "Pt", "Pt", "Pt", "Pt", "Pt", "Pt", "Pt", "Pt", "Pt", "Pt", "Pt", "Ta", "Ta", "Pt", "Pt", "Pt", "Pt", "Ta", "Ta", "Pt", "Pt", "Pt", "Pt", "Ta", "Ta", "Pt", "Pt", "Pt", "Pt"], "cartesian_positions_angstrom": [[-3.469, -1.562, -13.46], [-5.499, 2.661, -13.39], [-11.071, 1.22, -13.352], [-6.263, -2.196, -13.382], [-1.29, 0.536, -13.344], [-3.457, 4.682, -13.233], [-8.324, 1.963, -13.307], [-9.079, -2.967, -13.118], [-3.675, 7.19, -12.299], [-1.588, 2.921, -12.274], [-3.786, 0.888, -12.312], [-9.268, -0.436, -12.16], [-6.521, 0.31, -12.222], [-7.202, -4.596, -12.118], [-5.864, 5.258, -12.166], [-4.426, -3.811, -12.192], [-8.147, -6.877, -10.87], [-4.687, -1.417, -10.893], [-6.642, 2.864, -11.002], [-7.231, -2.163, -10.834], [-9.585, 2.062, -10.829], [-3.674, 3.271, -10.789], [-2.123, -0.491, -10.747], [-10.354, -2.856, -10.492], [-3.859, 7.485, -9.611], [-5.394, 0.906, -9.734], [-5.568, 4.968, -9.455], [-8.054, 2.118, -8.727], [-3.817, -2.229, -8.714], [-3.081, 2.154, -8.644], [-8.82, -6.044, -8.666], [-8.563, -2.075, -8.611], [-8.338, -4.057, -7.247], [-8.26, 0.061, -7.365], [-4.195, -4.224, -7.288], [-4.022, -0.174, -7.362], [-4.125, 4.059, -7.332], [0.055, 0.312, -7.27], [-2.101, 4.203, -5.893], [-10.332, 0.031, -5.961], [-6.259, -4.166, -5.926], [-6.161, -0.018, -5.98], [-6.241, 4.122, -5.914], [-2.002, -0.017, -5.917], [-2.077, 2.077, -4.323], [-10.385, -2.077, -4.323], [-6.231, -6.231, -4.323], [-6.231, -2.077, -4.323], [-6.231, 2.077, -4.323], [-2.077, -2.077, -4.323], [-8.308, -6.231, -2.726], [-8.308, -2.077, -2.726], [-8.308, 2.077, -2.726], [-4.154, -2.077, -2.726], [-4.154, 2.077, -2.726], [-4.154, 6.231, -2.726], [-8.308, -4.154, -1.363], [-8.308, 0.0, -1.363], [-4.154, -4.154, -1.363], [-4.154, 0.0, -1.363], [-4.154, 4.154, -1.363], [0.0, 0.0, -1.363], [-2.077, 4.154, 0.0], [-10.385, 0.0, 0.0], [-6.231, -4.154, 0.0], [-6.231, 0.0, 0.0], [-6.231, 4.154, 0.0], [-2.077, 0.0, 0.0], [-2.077, 2.077, 1.597], [-10.385, -2.077, 1.597], [-6.231, -6.231, 1.597], [-6.231, -2.077, 1.597], [-6.231, 2.077, 1.597], [-2.077, -2.077, 1.597], [-8.308, -6.231, 3.195], [-8.308, -2.077, 3.195], [-8.308, 2.077, 3.195], [-4.154, -2.077, 3.195], [-4.154, 2.077, 3.195], [-4.154, 6.231, 3.195], [-8.308, -4.154, 4.557], [-8.308, 0.0, 4.557], [-4.154, -4.154, 4.557], [-4.154, 0.0, 4.557], [-4.154, 4.154, 4.557], [0.0, 0.0, 4.557], [-2.103, 4.128, 6.023], [-10.394, -0.088, 5.978], [-6.226, -4.078, 5.889], [-6.218, -0.078, 5.815], [-6.233, 4.072, 5.957], [-2.08, 0.092, 5.915], [-6.008, -2.033, 7.542], [-10.449, 2.125, 7.379], [-6.17, 1.876, 7.492], [-2.024, -2.044, 7.391], [-10.397, -2.151, 7.754], [-2.187, 2.065, 7.743], [-8.354, 2.23, 8.9], [-8.248, -6.238, 9.15], [-4.346, 6.096, 9.226], [-8.083, -1.855, 9.107], [-3.966, -1.447, 9.212], [-4.279, 1.191, 9.266], [-12.298, 0.064, 10.395], [-7.158, -3.494, 10.627], [-10.383, -4.226, 10.727], [-9.19, 0.827, 10.698], [-5.411, -0.862, 11.18], [-7.24, 3.22, 10.884], [-7.821, -1.063, 11.509], [-3.368, -2.66, 11.515], [-5.326, 1.59, 11.551], [-8.319, -5.469, 11.603], [-10.566, -1.189, 11.724], [-5.55, -5.037, 11.683], [-4.93, 6.167, 11.773], [-2.85, 1.96, 11.946], [-0.984, 0.377, 12.721], [-3.132, 4.648, 12.9], [-5.856, 3.937, 12.893], [-3.774, -0.282, 12.993], [-5.972, -2.524, 12.973], [-8.786, -3.097, 12.988], [-7.925, 1.61, 12.892], [-10.779, 1.101, 13.007], [-8.3, 4.139, 13.995], [-6.247, 6.314, 14.17], [-6.232, 0.003, 14.08], [-3.569, 6.982, 14.165], [-1.41, 2.804, 14.088], [-4.176, 2.164, 14.175], [-9.045, -0.667, 14.104], [-7.042, -4.806, 14.139], [-9.381, 1.808, 15.246], [-7.323, -2.356, 15.319], [-10.087, -3.039, 15.32], [-7.997, -7.206, 15.322], [-6.684, 2.44, 15.294], [-4.61, -1.748, 15.295], [-4.598, 4.554, 15.378], [-2.513, 0.406, 15.37], [-2.805, 2.861, 16.503], [-4.897, 7.019, 16.558], [-4.93, 0.697, 16.487], [-7.008, 4.855, 16.513], [-8.412, -4.797, 16.528], [-10.476, -0.639, 16.555], [-7.718, 0.06, 16.505], [-5.635, -4.113, 16.502], [-8.706, -2.321, 17.724], [-10.777, 1.838, 17.706], [-8.026, 2.538, 17.7], [-5.955, -1.629, 17.694], [-3.2, 5.325, 17.748], [-1.124, 1.177, 17.748], [-5.297, 3.174, 17.703], [-3.235, -0.972, 17.697], [-3.555, 1.477, 18.88], [-5.653, 5.621, 18.873], [-9.766, -4.715, 18.912], [-11.841, -0.565, 18.918], [-6.376, 0.784, 18.929], [-4.314, -3.362, 18.954], [-7.032, -4.062, 18.925], [-9.116, 0.09, 18.91], [-6.695, 3.248, 20.067], [-4.611, -0.899, 20.078], [-7.36, -1.603, 20.104], [-9.433, 2.535, 20.102], [-3.991, 3.9, 20.102], [-1.905, -0.259, 20.101], [-10.19, -2.3, 20.138], [-8.113, -6.447, 20.135], [-8.413, -4.029, 21.297], [-10.478, 0.15, 21.283], [-2.252, 2.164, 21.3], [-4.306, 6.324, 21.311], [-5.708, -3.36, 21.377], [-7.742, 0.807, 21.359], [-5.036, 1.513, 21.316], [-2.96, -2.633, 21.333], [-5.971, -0.932, 22.49], [-8.05, 3.33, 22.465], [-5.296, 4.033, 22.558], [-3.239, -0.112, 22.534], [-8.82, -1.578, 22.524], [-6.704, -5.701, 22.537], [-2.583, 4.626, 22.46], [-0.517, 0.512, 22.428]]}}], "notes_on_the_results": {"notes": ["at electron barriers under 0.17 eV the Fermi level is inside r²SCAN's own conduction band, whose electrons may hold the barrier up", "in 1 of its 2 cells the two crystals have mixed, so the interface isn't abrupt: the barrier there is that of the mixed layer found, and not of the contact's own crystal and face, and the interface energy includes the heat of that reaction, as far as this thin cell and short search let it go", "the search could add or remove atoms at the chemical potentials given, as if from a reservoir, and the interface energy includes what that gained; had the two crystals been their only source, with pure elements left over or the alloy's proportions shifted, the same cells would give 1.57 J/m², or less if those elements reacted in turn", "along (001) this ordered alloy is a stack of pure planes, and the search tried only three of each face's four endings, so which parent compound's layer meets the contact, and a surplus of up to a plane, may come from that limit or from only a slight preference", "the calculated gap is 0.2 to 0.4 eV narrower than the measured one"]}, "run_times": ["structure search with the learned potential PET-MAD, 2 runs (180 to 190 atoms): 917 to 1,024 s each on 16 vCPUs (AMD EPYC, Intel Xeon).", "r²SCAN relaxation in our DFT code, 2 runs (180 to 190 atoms): 650 to 656 s each on 60 vCPUs (AMD EPYC).", "r²SCAN single point in our DFT code (180 atoms): 317 s on 60 vCPUs (AMD EPYC).", "r²SCAN single point in our DFT code (190 atoms): 163 s on 60 vCPUs (AMD EPYC)."]}